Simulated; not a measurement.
{"formula": "CaNiF4", "space_group": "C2/c", "property": "magnetic ordering temperature, exchange couplings and magnons", "method": {"name": "r²SCAN+U (U = 2.4 eV on Ni) fit to collinear orders' energies, with a classical Monte Carlo", "program": "The DFT code and UppASD 6.0.2", "known_error": "On oxides and fluorides with a U it was mostly too low, and came within a quarter of the measured ordering temperature for 7 of 9 in our first test but only 1 of 11 in a second, where it gave 0.1 to 2 times the measured one, and it was far too high for a ferromagnetic iodide."}, "notes": ["These values belong to the calculated collinear order, which may well not be the real one, and another order would have others.", "The couplings are from the energies of collinear orders, with the relaxed crystal held. 16 runs were made, in cells of up to 24 atoms. The k-meshes have 32 to 75 points.", "The model leaves out anisotropy, which can hold a collinear order against a small gain.", "The Curie–Weiss temperature is much rougher than an ordering temperature, and can have the wrong sign where couplings compete.", "A coupling's neighbours are the number of such pairs that an atom of its first site has, on average.", "With the same couplings, quantum spins S would have mean-field and Curie–Weiss temperatures (S + 1)/S times as large as these classical ones.", "With a U the couplings and magnons may still be too strong. Classical spins order too low, which can hide that in the temperature.", "The remaining notes are on the crystal's structure and ground state.", "In our tests on five chlorides and bromides, the gap in r²SCAN with a U was up to 1.5 eV too narrow. We have tested no fluoride, whose gap may be several eV too narrow.", "r²SCAN+U can choose the wrong magnetic order, or give one to a crystal that really has none."], "caution": "Some of these results are doubtful; see the notes after them.", "structure": {"cell": {"a": 6.873, "b": 10.827, "c": 5.104, "beta": 128.38}, "sites": [["Ca", "4e", 0, 0.1396, 0.25], ["Ni", "4e", 0, 0.5827, 0.25], ["F", "8f", 0.1509, 0.2921, 0.6506], ["F", "8f", 0.2405, 0.4663, 0.242]], "relaxed_in": "r²SCAN+U (U = 2.4 eV on Ni)", "starting_structure": "a calculated one from the Alexandria database"}, "values": {"curie_temperature_K": null, "mean_field_temperature_K": null, "curie_weiss_temperature_K": 2.6, "model_keeps_the_order": false, "magnon_bandwidth_meV": null, "mean_spins_with_what_they_induce_μB": {"Ni": 2.0}, "chief_couplings": [{"pair": "Ni–Ni", "distance_Å": 3.12, "neighbours": 2, "J_meV": 0.53}, {"pair": "Ni–Ni", "distance_Å": 4.53, "neighbours": 2, "J_meV": 0.01}, {"pair": "Ni–Ni", "distance_Å": 5.1, "neighbours": 2, "J_meV": -0.06}, {"pair": "Ni–Ni", "distance_Å": 5.45, "neighbours": 2, "J_meV": -0.03}, {"pair": "Ni–Ni", "distance_Å": 5.93, "neighbours": 2, "J_meV": 0.0}, {"pair": "Ni–Ni", "distance_Å": 6.51, "neighbours": 2, "J_meV": -0.11}]}, "ground_state": {"method": "r²SCAN+U", "program": "dft", "energy_above_hull_meV_per_atom": 48, "magnetic_order": "ferromagnetic", "kind_of_order_is_decided_in_this_method": false}, "notes_on_the_results": {"notes": ["They are fitted to E = −Σ J e·e over pairs of unit vectors, so a positive J favours parallel spins. There are 7 couplings, out to 6.5 Å, which take in those of longer bonds. Of the couplings, 1 is too small to tell from none, and taken as none. The fit misses the energies by 0.01 meV per spin, where those energies span 1.3 meV per spin. One of the orders lies 0.20 meV per spin below the calculated order.", "All of one atom's couplings add up to: Ni +0.66 meV.", "Cooled in UppASD, the model ends in a spiral with a period of about 8.6 Å, 0.24 meV per spin below this order. That gain is 41.9% of the cooled state's energy. In that state the Ni–Ni pairs at 5.45 Å that are parallel in this order have a mean cosine of −0.77, and the Ni–Ni pairs at 6.51 Å that are parallel in this order have a mean cosine of −0.86.", "In a classical Monte Carlo (UppASD) the cooled state orders at 1.8 K, against 4.4 K in mean field. Since that state isn't the collinear order that was calculated, neither of its temperatures is given as a value.", "The remaining notes are on the crystal's structure and ground state.", "The magnetic order is undecided, since the lowest states are too close to rank with confidence."]}, "run_times": {"this_property": ["r²SCAN+U single point, 3 runs (spin-polarised): from 15 s (12 atoms, 75 k-points) to 37 s (24 atoms, 36 k-points) on 4 vCPUs (AMD EPYC), summing to 82 s.", "r²SCAN+U single point, 13 runs (24 atoms, spin-polarised): from 8 s (32 k-points) to 19 s (45 k-points) on 16 vCPUs (AMD EPYC), summing to 2.3 min.", "UppASD, classical Heisenberg Monte Carlo temperature scan with the model's ground state (2 spins and 12 couplings per cell, supercells of some thousands of spins): 46 s on 16 vCPUs (AMD EPYC).", "Together these used 55 vCPU-minutes."]}}